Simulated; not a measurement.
{"formula": "KAuS5", "space_group": "Ibam", "property": "surface energy and band edges", "of": {"face": "(0 1 0)", "termination": "half a plane of K, with AuS2 at 1.50 Å beneath it as cut"}, "method": {"name": "r²SCAN on a slab, with HSE06 for the band edges that are marked so", "program": "dft", "known_error": "In our tests on ten faces, ionisation energies were on average 0.4 eV off in HSE06 and 0.8 in r²SCAN, and up to 1.1 and 1.7 too low (MgO), and seven faces' affinities 0.3 and 0.4 eV off on average, and up to 0.9 and 1.2; the surface energy is untested."}, "notes": ["The band edges are the crystal's own, and leave out the face's states in the gap.", "The cut leaves half of one plane on each side, and a face that ends in a whole plane can have very different values.", "The slab is bare and stoichiometric. A learned potential (PET-OMat) chose its cut and starting positions, from which r²SCAN relaxed it, with its middle held. A reconstruction may have been missed.", "The values leave out spin–orbit coupling.", "The remaining notes are on the crystal's structure and ground state.", "The gap in r²SCAN is typically 20 to 30% too narrow, by our tests."], "structure": {"cell": {"a": 8.463, "b": 10.869, "c": 15.601}, "sites": [["K", "4a", 0, 0, 0.25], ["K", "4d", 0.5, 0, 0], ["Au", "8g", 0, 0.3633, 0.25], ["S", "8j", 0.0669, 0.161, 0], ["S", "16k", 0.2006, 0.3608, 0.1493], ["S", "16k", 0.2086, 0.1795, 0.1072]], "relaxed_in": "r²SCAN", "starting_structure": "a measured one from the Crystallography Open Database", "slab": {"atoms": 84, "thickness_A": 16.3, "surface_cell": {"a": 8.46, "b": 15.6, "gamma": 90.0}}}, "values": {"surface_energy_J_per_m2": 0.22, "ionisation_energy_eV": 4.53, "electron_affinity_eV": 2.55, "ionisation_energy_hse06_eV": 4.87, "electron_affinity_hse06_eV": 2.25, "gap_at_face_eV": 1.8, "filled_surface_states_above_valence_top_eV": 0.18, "tensile_surface_stress_averaged_over_directions_N_per_m": -0.1, "outer_atoms_move_out_from_slab_middle_A": {"K": -0.66}}, "ground_state": {"method": "r²SCAN", "program": "dft", "energy_above_hull_meV_per_atom": 0, "magnetic_order": "none"}, "notes_on_the_results": {"notes": ["The cut breaks 13.6 K–S (3.26 to 3.73 Å) bonds per nm², besides 1.5 Au–Au (2.97 Å) contacts, for the two new faces together.", "Another cut of this face gives 0.15 J/m²."]}, "run_times": {"this_property": ["The learned potential PET-OMat, first guess at the structure, which DFT may not use (28 atoms): 10 s on 4 vCPUs (Intel Xeon).", "The learned potential PET-OMat, screening and relaxations of candidate slabs, 3 runs (at most 128 atoms): from 89 s (1 face) to 14 min (15 faces) on 16 vCPUs, summing to 18 min.", "r²SCAN relaxation in a fixed cell, 8 runs (4 k-points, cell with vacuum): from 24 s (56 atoms, 5 steps) to 1.8 min (84 atoms, 7 steps) on 16 vCPUs (AMD EPYC), summing to 7.5 min.", "r²SCAN single point, 11 runs (cell with vacuum): from 17 s (56 atoms, 2 k-points) to 56 s (140 atoms, 4 k-points) on 16 vCPUs (AMD EPYC), summing to 5.5 min.", "r²SCAN single point, 4 runs: from 18 s (28 atoms, 16 k-points) to 43 s (56 atoms, 2 k-points, cell with vacuum) on 4 vCPUs (AMD EPYC), summing to 1.8 min.", "r²SCAN single point with band energies, 4 runs (cell with vacuum): from 92 s (84 atoms, 6 k-points, bands at 14 k-points) to 2.7 min (84 atoms, 6 k-points, bands at 17 k-points) on 16 vCPUs (AMD EPYC), summing to 8.6 min.", "r²SCAN single point with band energies, 2 runs (28 atoms, 16 k-points, bands at 1 k-point): 16 s each on 4 vCPUs (AMD EPYC).", "HSE06 single point (28 atoms, 16 k-points): 23 s on 32 vCPUs (AMD EPYC).", "HSE06 single point, 4 runs (cell with vacuum): from 63 s (56 atoms, 2 k-points) to 1.9 min (56 atoms, 4 k-points) on 16 vCPUs (AMD EPYC), summing to 5.9 min.", "Together these used 13 vCPU-hours.", "These runs were for 4 cuts of its faces together."]}}